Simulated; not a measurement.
{"formula": "WSeS", "space_group": "P-6m2", "property": "point defect", "of": {"defect": "Ho on W's site", "site": ["W", "1a", 0, 0, 0]}, "method": {"name": "HSE06 supercell at one k-point, with the atoms held where r²SCAN+rVV10 left them after a search in PBEsol, and corrected for its size, with the 4f electrons of Ho held in the core, as many as Ho³⁺ has", "program": "VASP 6.6.1, with our DFT code for the band gap and the permittivities, and pydefect 0.10.1 for the correction", "known_error": "This sort of defect wasn't checked systematically, but donors' levels deeper than 0.1 eV were 0.3 eV from measured ones on average, and anion vacancies' 0.5 eV; any level at which the 4f shell of Ho gains or loses an electron is missing, and so is any charge that needs one."}, "notes": ["The 4f electrons of Ho are held in the core, so any band edge, level or trapping that they would bring is left out.", "No charge more negative than −1 was calculated, though it may reach one, so a level may be missing. This Ho has three valence electrons fewer than the W that it replaces, so the defect could take electrons as far as a charge of −3, and may well have further acceptor levels. Only the nearest neighbours are listed, so longer bonds may be left out.", "A shallow level's depth isn't the hybrid's own, since the model takes its mass and permittivity from the study in r²SCAN.", "The remaining notes are on the crystal's structure and ground state.", "With spin–orbit coupling a gap in r²SCAN+rVV10 is usually too narrow, so it needn't be nearer the real one than the gap without."], "caution": "Some of these results are doubtful; see the notes after them.", "structure": {"cell": {"a": 3.232, "c": 12.826}, "sites": [["W", "1a", 0, 0, 0], ["W", "1d", "1/3", "2/3", 0.5], ["Se", "2g", 0, 0, 0.3682], ["S", "2h", "1/3", "2/3", 0.1203]], "relaxed_in": "r²SCAN+rVV10", "starting_structure": "a calculated one from the Alexandria database"}, "values": {"host_band_gap_eV": 1.18, "stable_charges": [0, -1], "further_charges_may_be_stable": true, "transition_levels": [{"charges": "0/-1", "above_valence_band_eV": 0.09, "below_conduction_band_eV": 1.09, "kind": "shallow acceptor"}]}, "ground_state": {"method": "r²SCAN+rVV10", "program": "our DFT code", "energy_above_hull_meV_per_atom": 13, "magnetic_order": "none"}, "notes_on_the_results": {"notes": ["Charges from +1 to −1 were calculated, in a supercell of 54 atoms whose images lie 9.7 Å apart. There, at one mean-value k-point, away from Γ, VASP relaxed ten defect structures with PBEsol, and then, with r²SCAN+rVV10, the best at each charge that the defect held. A relaxation stops, often at its first step in the second functional, once it is predicted to gain under 4 meV more in the first or 8 meV in the second, and that gain is counted. One that runs out of steps may have up to 50 meV left. The size correction (after Kumagai and Oba) uses a static permittivity of 6.0 to 14.1 by axis. Of two sites it is on the one that is lowest at a charge of −1, by 1.37 eV in PBEsol. Its other charges were started only there, and on another site its levels may differ.", "VASP then ran HSE06 on two of the defect's structures and on the perfect cell, with the atoms held. Those are the states that were stable in r²SCAN or might become so, and the hybrid hasn't tested any other charge. The valence-band top is the perfect cell's highest level, moved by r²SCAN's step from its k-point to the true top, and the gap of 1.2 eV is HSE06's by our DFT code. These values leave out spin–orbit coupling, which narrows the ground state's gap by 0.11 eV.", "As the Fermi level rises through the gap, the defect's charge goes from 0 to −1. (0/−1) is shallow: no deeper state of its hole was found, and a hydrogen-like model with a calculated band mass of 0.74 free-electron masses binds it by roughly 0.09 eV. No positive state was found to be stable in the gap.", "Counting from the valence-band top, the study from r²SCAN+rVV10's energies, in the same gap, has (0/−1) shallow, about 0.09 eV from the valence-band top by a hydrogen-like model.", "At a charge of −1, it has 6 S at 2.59 Å, where W had 6 S at 2.42 Å.", "The remaining notes are on the crystal's structure and ground state.", "The crystal's relaxation began in space group P3m1 with 6 atoms in the primitive cell, and ended within 0.03 Å of the higher symmetry of space group P-6m2.", "At its size, the gap in r²SCAN+rVV10 is typically 20 to 40% too narrow, by our tests, and can be under half the real one."]}, "run_times": {"this_property": ["Our DFT code, r²SCAN single point, 2 runs (6 atoms): 5 s (98 k-points) and 6 s (432 k-points) on 4 vCPUs (AMD EPYC).", "Our DFT code, r²SCAN single point with band energies, 3 runs (6 atoms): from 6 s (243 k-points, bands at 4 k-points) to 14 s (300 k-points, bands at 124 k-points) on 4 vCPUs (AMD EPYC), summing to 28 s.", "Our DFT code, HSE06 single point with band energies (6 atoms, 243 k-points, bands at 1 k-point): 45 s on 16 vCPUs (AMD EPYC).", "Our DFT code, HSE06 single point (6 atoms, 243 k-points): 25 s on 16 vCPUs (AMD EPYC).", "Our DFT code, r²SCAN DFPT Γ-point phonons, permittivity and Born charges with their ground state (6 atoms, 300 k-points, further k-points of its own for the field's response): 20 s on 16 vCPUs (AMD EPYC).", "pydefect, finite-size charge corrections, 12 runs: 2 to 4 s each on 4 vCPUs, summing to 28 s.", "Its runs, timed or not, include those on the perfect crystal, and the semilocal search for the defect's structures."]}}